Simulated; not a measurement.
{"title": "Diffusion of W through NiSi₂, by Ni vacancies", "series": ["Guests in NiSi₂, on the Ni site", "W in silicides, on a metal's site"], "method": "Plane-wave PAW DFT in our DFT code, in a neutral periodic cell of the ideal crystal, of fixed size, at 0 K, with no zero-point energy or spin–orbit coupling. The learned potential PET-MAD-S 1.6 proposed starting structures, and gives none of the values. r²SCAN relaxed them with quicker settings: a 2×2×2 k-mesh, a smearing of 0.2 eV, coarser grids, larger cores for a host's late metals, and plane waves that fade out around 390 eV. r²SCAN's energies are single points at those structures, on a 5×5×5 mesh (interpolated from a coarser one) with that cutoff at 510 eV and a search for lower electronic and magnetic states, and are extrapolated from a smearing of 0.1 eV to none. PBEsol, RPBE and optB86b-vdW gave single points on the coarse mesh, with spin only where r²SCAN has moments and with those structures stretched to each one's own lattice, and take r²SCAN's correction for the mesh.", "search": "The potential found 24 forms and tried 110 paths between them. r²SCAN then made 19 relaxations, screened the saddles that could matter by single points, and made 12 climbing-image elastic bands, from bent starts. No saddle's vibrations were calculated. The search allows one vacancy, within 6.9 Å of the guest, and at most one host atom on a wrong site, so it leaves out clusters of vacancies. This is diffusion through the perfect lattice, while in a real film grain boundaries are often much faster.", "definitions": "The migration barrier is the highest saddle of the lowest path found on which the guest can travel without end, over the defect's lowest form. The pair has to travel as a whole, so the vacancy must also get round the guest, or leave it and come back. A binding energy is positive where the two attract. The activation energies are the highest saddle over the lone guest on its site, with and without the cost of making the vacancy, and hold at low temperature while few guests are paired. But where a vacancy costs less than the binding energy, most guests on these sites are paired in equilibrium, so the one with equilibrium vacancies counts from the pair, and equals the migration barrier. Clusters aren't allowed for. A guest that prefers another sort of site has to pay that difference too. A removed host atom goes to a reservoir at either of two limits. Each is where the host meets that pure element (face-centred cubic Ni; diamond-cubic Si) or, if that comes first, where the other element's vacancies cost nothing. Each method has its own limits, which are named as in r²SCAN. These are outer bounds, which ignore antisites, the host's other compounds and any that the guest would form. A relaxation volume is by how much the defect would swell a free crystal, and directions are on the conventional cell's three axes.", "known_errors": "Against measurements, the main method's activation energies with equilibrium vacancies, taken at a pure element's chemical potential or midway between the two and not at these records' narrower limits, were 51% off on average (2.25 eV, and at worst 101% too high, for Mo in MoSi₂) for 10 cases in TiC, ZrC, NbC, NiAl, MoSi₂, TiSi₂, CoSi₂ and TiN, and 9 were too high. That misses our mark for the values. The other functionals erred alike. The cell's size and the search's limits explain a part. The rest, which wasn't tested, is probably that real samples are off stoichiometry, and diffuse by clusters of defects or along boundaries. So diffusion in a real film may be many decades faster. The barrier wasn't checked apart from the other terms. In tests, a final mesh 1.6 times as dense moved 9 barriers by 0.01 eV on average (0.4% of their size, and 0.03 eV at most), and 21 vacancies' formation energies by 0.03 eV on average (1.4% of their size, and 0.13 eV at most). Cells of twice the size moved 14 barriers by 0.09 eV on average (3.0% of their size, and 0.39 eV at most), and 12 vacancies' formation energies by 0.07 eV on average (2.3% of their size, and 0.29 eV at most). VASP in our DFT code's place moved 7 barriers by 0.01 eV on average (0.3% of their size, and 0.02 eV at most), and 4 vacancies' formation energies by 0.01 eV on average (0.3% of their size, and 0.02 eV at most). The search can miss a lower path or form. Of 53 routes that a test searched again, twice as hard and with other potentials, 4 ended with a saddle or a resting form over 0.1 eV lower, and 2 with one that much higher, by up to 23% of the barrier. Binding energies are less sure in proportion. The denser mesh moved 7 of them by 0.03 eV on average (9% of their size, and 0.06 eV at most), and the larger cells moved 10 by 0.04 eV (10%, and 0.14 eV at most).", "host": {"name": "NiSi₂", "structure": "fluorite", "space_group": "Fm-3m (225)", "r²SCAN lattice constants, Å": [5.386, 5.386, 5.386], "r²SCAN bulk modulus, GPa": 161, "supercell": "192 sites, at least 15.23 Å from their images", "formation energy, eV per atom": {"r²SCAN": -0.35, "PBEsol": -0.45, "RPBE": -0.31, "optB86b-vdW": -0.33}, "r²SCAN mean Bader charges, e": {"Ni": -0.97, "Si": 0.49}, "r²SCAN chemical potentials, in eV from the pure elements'": {"Ni-rich (where Si vacancies cost nothing)": {"Ni": -0.71, "Si": -0.17}, "Si-rich": {"Ni": -1.05, "Si": 0.0}}}, "values": {"migration barrier, eV": {"PBEsol": 3.35, "RPBE": 3.0, "optB86b-vdW": 3.14}, "vacancy's formation energy, eV": {"against pure Ni": {"r²SCAN": 2.5, "PBEsol": 2.41, "RPBE": 2.22, "optB86b-vdW": 2.18}, "Ni-rich (where Si vacancies cost nothing)": {"r²SCAN": 1.78, "PBEsol": 2.41, "RPBE": 2.22, "optB86b-vdW": 2.18}, "Si-rich": {"r²SCAN": 1.45, "PBEsol": 1.05, "RPBE": 1.28, "optB86b-vdW": 1.2}}, "activation energy with equilibrium vacancies, eV": {"Ni-rich (where Si vacancies cost nothing)": {"PBEsol": 5.58, "RPBE": 5.03, "optB86b-vdW": 5.14}, "Si-rich": {"PBEsol": 4.23, "RPBE": 4.09, "optB86b-vdW": 4.16}}, "binding energy of the lowest pair, eV": {"r²SCAN": 0.19, "PBEsol": 0.17, "RPBE": 0.19, "optB86b-vdW": 0.18}, "activation energy at a fixed concentration of vacancies, eV": {"PBEsol": 3.17, "RPBE": 2.81, "optB86b-vdW": 2.96}, "r²SCAN binding energy of a pair 6.6 Å apart, partly with the quicker settings, eV": -0.04, "the path's highest hop that moves the guest": {"in which": "the guest moves 2.08 Å and an atom of Si moves 1.36 Å", "its top over the lowest pair, eV": {"PBEsol": 3.35, "RPBE": 3.0, "optB86b-vdW": 3.14}}, "directions": "That barrier is for travel in all three dimensions."}, "rates": {"about": "Each is log₁₀ of a rate in s⁻¹, as ν exp(−E/kT) with that functional's energy. ν is 3.6 THz, the frequency in a sine-shaped well of the limiting hop's r²SCAN height, length and mass. That leaves out the entropy and the number of equivalent hops, which can add two or more decades, and an error of 0.1 eV is 0.75 decades at 400 °C.", "one pair's passages over the highest saddle": {"100 °C": {"r²SCAN": -37.4, "PBEsol": -32.6, "RPBE": -27.9, "optB86b-vdW": -29.8}, "400 °C": {"r²SCAN": -15.1, "PBEsol": -12.5, "RPBE": -9.9, "optB86b-vdW": -10.9}, "800 °C": {"r²SCAN": -4.8, "PBEsol": -3.2, "RPBE": -1.5, "optB86b-vdW": -2.2}}}, "the lowest form, in r²SCAN": {"form": "The guest is on a site of Ni, 0.09 Å from its centre. Empty site: Ni (3.7 Å from the guest).", "guest's nearest atoms' distances, Å": {"Si": [2.43, 2.43, 2.44, 2.44, 2.44, 2.44, 2.45, 2.45]}, "guest's Bader charge, e": -0.29, "guest's Bader volume, Å³": 17.1, "guest's moment, μB": 0.0, "relaxation volume, Å³": 2.9, "atoms around the guest (x y z from it, Å)": "Si 1.42 1.40 1.40; Si -1.41 1.40 1.40; Si 1.40 1.36 -1.46; Si 1.40 -1.46 1.36; Si -1.40 1.36 -1.46; Si -1.40 -1.46 1.36; Si -1.38 -1.43 -1.43; Si 1.38 -1.44 -1.43"}, "the highest saddle, in r²SCAN": {"on a hop in which": "the guest moves 2.08 Å and an atom of Si moves 1.36 Å", "guest's nearest atoms' distances, Å": {"Si": [2.31, 2.39, 2.48, 2.51, 2.62, 2.65, 2.78], "Ni": [2.73]}, "guest's Bader charge, e": 0.11, "guest's Bader volume, Å³": 17.1, "guest's moment, μB": 0.0, "relaxation volume, Å³": 10.1, "atoms around the guest (x y z from it, Å)": "Si 2.00 -0.87 0.76; Si 0.36 0.74 2.25; Si -1.00 -0.43 -2.23; Si -1.04 2.24 0.44; Si -0.61 -2.51 0.43; Si 1.52 -0.47 -2.12; Ni -2.38 0.95 -0.94; Si 1.63 2.21 0.45; Ni 2.95 0.76 -0.74; Si -0.99 2.28 -2.24; Ni -2.32 -1.80 1.88"}, "path": {"about": "Energies here are r²SCAN's with the quicker settings, over form A, which is the lowest with the final ones. These hops can be repeated without end, and each round advances the guest by 1.9 Å along [1 1 0] on average.", "forms": {"A": {"energy, eV": 0.0, "form": "The guest is on a site of Ni, 0.09 Å from its centre. Empty site: Ni (3.7 Å from the guest)."}, "B": {"energy, eV": 2.18, "form": "The guest is on a site of Ni, 0.2 Å from its centre. Empty or shared sites: Ni (3.6 Å from the guest), Ni (3.6 Å from the guest). An atom of Ni (2.7 Å from the guest) lies off the sites, 2.26 Å from an atom of Si."}, "C": {"energy, eV": 1.43, "form": "The guest is on a site of Si, 0.06 Å from its centre. Empty or shared site: Ni (2.4 Å from the guest). An atom of Si (2.4 Å from the guest) stands on a site of Ni."}, "D": {"energy, eV": 2.05, "form": "The guest lies off the sites, 2.12 Å from the nearest. Empty or shared sites: Si (2.1 Å from the guest), Ni (2.6 Å from the guest), Si (4.3 Å from the guest). An atom of Si (2.5 Å from the guest) stands on a site of Ni. An atom of Si (2.7 Å from the guest) lies off the sites, 2.36 Å from an atom of Ni."}, "E": {"energy, eV": 1.71, "form": "The guest lies off the sites, 2.22 Å from the nearest. Empty or shared sites: Si (2.3 Å from the guest), Ni (2.7 Å from the guest). An atom of Si (2.5 Å from the guest) stands on a site of Ni."}, "F": {"energy, eV": 1.36, "form": "The guest lies off the sites, 2.28 Å from the nearest. Empty sites: Ni (2.6 Å from the guest), Ni (2.6 Å from the guest)."}}, "hops": [{"from": "A", "to": "B", "in which": "an atom of Ni moves 2.86 Å", "top, eV": 2.69}, {"from": "B", "to": "A", "in which": "an atom of Ni moves 2.86 Å", "top, eV": 2.69}, {"from": "A", "to": "C", "in which": "an atom of Si moves 2.36 Å and the guest moves 2.28 Å", "top, eV": 1.83}, {"from": "C", "to": "D", "in which": "the guest moves 2.08 Å and an atom of Si moves 1.36 Å", "top, eV": 3.75}, {"from": "D", "to": "E", "in which": "an atom of Si moves 1.47 Å", "top, eV": 2.22}, {"from": "E", "to": "F", "in which": "an atom of Si moves 2.23 Å", "top, eV": 2.32}, {"from": "F", "to": "E", "in which": "an atom of Si moves 2.23 Å", "top, eV": 2.32}, {"from": "E", "to": "D", "in which": "an atom of Si moves 1.47 Å", "top, eV": 2.22}, {"from": "D", "to": "C", "in which": "the guest moves 2.08 Å and an atom of Si moves 1.36 Å", "top, eV": 3.75}, {"from": "C", "to": "A", "in which": "an atom of Si moves 2.36 Å and the guest moves 2.28 Å", "top, eV": 1.83}]}, "run_times": ["r²SCAN relaxation of the perfect supercell, in our DFT code (192 atoms): 103 s on 16 vCPUs (AMD EPYC).", "r²SCAN single points at the full cutoff, on the fine mesh with a search for lower electronic states, and on the coarse mesh, in our DFT code, 5 runs (191 to 192 atoms): 67 to 72 s each on one H100.", "single points in PBEsol, RPBE, optB86b-vdW, in our DFT code, 4 runs (191 to 192 atoms): 13 to 23 s each on one H100.", "relaxations of a reference crystal or molecule in each functional, in our DFT code, 8 runs (1 to 8 atoms): 6 to 19 s each on 8 vCPUs (AMD EPYC).", "a search for forms and paths with the learned potential PET-MAD-S 1.6, which only proposes structures (191 atoms): 3,380 s on 16 vCPUs (Intel Xeon).", "a stretch of the search for the lowest path, which is many r²SCAN relaxations and elastic bands, in our DFT code (191 atoms): 390 s on one H100.", "a search for single sites' forms with the learned potential PET-MAD-S 1.6, which only proposes structures, 2 runs (191 to 192 atoms): 210 to 350 s each on 8 vCPUs (AMD EPYC).", "r²SCAN relaxations of one site, in our DFT code, 2 runs (191 to 192 atoms): 213 to 308 s each on 8 vCPUs (AMD EPYC, AMD EPYC 9755)."]}